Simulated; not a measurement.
{"property": "adsorption energy", "adsorbate": "In(acac)3", "adsorbate_name": "tris(acetylacetonato)indium", "adsorbate_formula": "C15H21InO6", "surface": "bare β-Ga₂O₃(010)", "series": ["Adsorption of compounds of In on bare β-Ga₂O₃(010), changing the ligands", "Adsorption of In(acac)3 on bare oxides, changing the oxide"], "definition": "The energy of the slab with one adsorbate, less those of the relaxed clean slab and the free adsorbate, so that a negative one means binding. It has no zero-point, thermal or spin–orbit term.", "method": "Plane-wave PAW DFT, with a dipole correction and Gaussian smearing of 0.01 eV, extrapolated to none. r²SCAN+rVV10 relaxed the slabs at a cutoff of 570 eV with the Γ point. rev-vdW-DF2, RPBE-D3, HSE06-D3 and ωB97M-V are self-consistent single points on those structures, at 510 eV (570 for ωB97M-V). D3 is the dftd3 library's, with zero damping for RPBE and Becke–Johnson damping for HSE06. The free adsorbate is in a box, at Γ, relaxed from a conformer that the learned potential OrbMol chose. The DFT code's cutoffs are the middle of a smooth edge, and its single points have its search for lower electronic states. The slab's runs have no spin, and that with the adsorbate was tested for a magnetic state.", "slab": "The slab was cut from the bulk crystal, with 6 planes, of which the lowest 2 are held. Its back is bare and relaxed. Its pattern was then repeated in a wider cell. Its cell has 72 Ga and 108 O, and one adsorbate on one side, which is 0.49 per nm².", "search": "The learned potential PET-MAD with D3 and another learned potential proposed poses from 240 starts and 64 further moves. DFT took a few steps in 10 trials, and went on to relax 2. The search was for the whole molecule, and didn't look for its reactions, whose products may lie much lower. Starts were put in contact, so a barrier may lie between the gas and a structure here.", "known_errors": "Against 25 measured energies of small molecules on bare MgO, TiO₂ and ZnO, r²SCAN+rVV10 passed our check. It missed them by 0.12 eV on average (20% of their mean), always binding too strongly, and changes between like cases by 0.08 eV (23%). The other methods' errors in the energies were 9% in rev-vdW-DF2, 17% in RPBE-D3, 24% in HSE06-D3 and 19% in ωB97M-V. None of those adsorbates had In, so this case counts as unchecked. In 76 adsorptions of molecules on silicon and, less often, its oxide and nitride, mostly weak ones, the mean differences from our values corrected to CCSD(T) were 8% (0.05 eV) for r²SCAN+rVV10, 10% for rev-vdW-DF2, 12% for ωB97M-V, 15% for RPBE-D3 and 17% for HSE06-D3. In 70 random cases, two searches that were at least as thorough as this one differed by over 0.05 eV in five (by up to 1.2 eV, or about 50%), and in a sixth only one of them found a minimum with the molecule whole. So a lower structure is missed in a few per cent or more. In 25 cases, 1.3 to 2 times the area moved the energy by 0.02 eV on average (1%), and 0.19 at most. In 27 cases on nine crystalline faces, a slab half as thick again moved it by 0.01 eV on average (1%) and 0.08 at most, but on rutile TiO₂(110) the thickness moved it by up to 0.3 eV (12%).", "notes": ["The energies here count from a higher, metastable form."], "doubts": ["Some of these results are doubtful; see the notes after them."], "adsorption_energy_eV": {"r²SCAN+rVV10": -5.68, "rev-vdW-DF2": -4.64, "RPBE-D3": -3.84, "HSE06-D3": -5.68, "ωB97M-V": -5.98}, "agreement": "The 5 functionals agree on the sign. They span 2.14 eV, or 38% of r²SCAN+rVV10's value.", "in_r²SCAN+rVV10": {"geometry": {"about": "A bond here is a distance within 0.4 Å of the sum of two covalent radii, or 0.3 Å with H.", "binding": "4 of its O are each bonded to 1 Ga of the surface; 1 of its C is bonded to 1 O of the surface; its In is bonded to 2 O of the surface; 1 of its C is bonded to 1 Ga of the surface. Within the adsorbate 1 In–O bond opened.", "bonds_to_the_surface": {"adsorbate O (which had bonds to 1 C and 1 In) to surface Ga (which had bonds to 3 O)": {"ang": [1.9, 1.96], "bond_index_ICOBI": [0.52, 0.47]}, "adsorbate C (which had bonds to 2 C and 1 O) to surface O (which had bonds to 2 Ga)": {"ang": [1.46], "bond_index_ICOBI": [0.89]}, "adsorbate In (which had bonds to 6 O) to surface O (which had bonds to 2 Ga)": {"ang": [2.13], "bond_index_ICOBI": [0.42]}, "adsorbate C (which had bonds to 2 C and 1 H) to surface Ga (which had bonds to 3 O)": {"ang": [2.04], "bond_index_ICOBI": [0.56]}, "adsorbate O (which had bonds to 1 C and 1 In) to surface Ga (which had bonds to 4 O)": {"ang": [1.98, 2.09], "bond_index_ICOBI": [0.41, 0.31]}, "adsorbate In (which had bonds to 6 O) to surface O (which had bonds to 3 Ga)": {"ang": [2.18], "bond_index_ICOBI": [0.36]}}, "height_of_its_lowest_O_over_the_outermost_O_ang": 1.28, "its_most_changed_bonds_free_and_adsorbed_ang": {"In–O": [[2.14, 3.568], [2.139, 2.581], [2.142, 2.235], [2.138, 2.203]], "C–O": [[1.271, 1.437], [1.271, 1.31], [1.271, 1.3], [1.271, 1.253]], "C–C": [[1.402, 1.531], [1.401, 1.449], [1.401, 1.38], [1.503, 1.485]]}, "largest_move_in_the_slab_but_for_H_ang": {"Ga": 0.42}, "shortest_distance_to_its_periodic_images_ang": 3.97}, "parts_of_the_energy_eV": {"straining_the_slab": 2.46, "straining_the_adsorbate": 5.88, "between_its_periodic_images_without_the_slab": -0.02, "joining_the_two_in_those_shapes": -14.0}, "rVV10's_term_within_the_whole_eV": -1.37, "bader_charges_e": {"net_on_the_adsorbate's_atoms": 0.08, "at_its_closest_bonds_before_and_after": {"adsorbate C (which had bonds to 2 C and 1 O)": [0.84, 0.95], "surface O (which had bonds to 2 Ga)": [-1.24, -1.19], "adsorbate C (which had bonds to 2 C and 1 H)": [-0.06, -0.32], "surface Ga (which had bonds to 3 O)": [1.85, 1.93]}}, "dipole_of_the_free_adsorbate_debye": 0.27, "shift_of_the_vacuum_level_on_adsorption_eV": -1.42, "other_relaxed_structures": [{"binding": "4 of its O are each bonded to 1 Ga of the surface; its In is bonded to 2 O of the surface. Within the adsorbate 1 In–O bond opened.", "closest_bonds": ["adsorbate O (which had bonds to 1 C and 1 In) to surface Ga (which had bonds to 3 O), 1.89 Å", "adsorbate In (which had bonds to 6 O) to surface O (which had bonds to 2 Ga), 2.11 Å"], "energy_from_the_same_zero_eV": -5.36}], "structure": {"about": "In Å, from the slab's nearest atom, with z along the outward normal.", "cell_ang": [[14.71, 0.0, 0.0], [-4.411, 14.015, 0.0], [0.0, 0.0, 32.0]], "adsorbate": ["In -1.90 3.37 1.47", "C 0.23 -0.28 2.37", "C -0.60 0.37 1.28", "O -0.38 1.79 1.33", "C -2.07 -0.02 1.41", "C -2.92 0.58 2.41", "C -3.96 -0.29 3.05", "O -2.91 1.80 2.70", "H 1.27 0.00 2.26", "H 0.14 -1.37 2.30", "H -0.13 0.04 3.35", "H -2.15 -1.11 1.43", "H -4.62 0.31 3.68", "H -4.55 -0.78 2.27", "H -3.48 -1.07 3.64", "C -1.88 8.53 2.88", "C -2.49 7.33 2.24", "O -1.92 6.93 1.17", "C -3.60 6.68 2.82", "C -4.07 5.46 2.39", "C -5.17 4.73 3.07", "O -3.55 4.83 1.36", "H -2.04 9.37 2.18", "H -2.31 8.76 3.85", "H -0.80 8.39 2.95", "H -4.07 7.14 3.68", "H -5.59 5.29 3.90", "H -5.94 4.51 2.32", "H -4.79 3.77 3.43", "C -1.39 4.85 5.64", "C -0.88 4.62 4.24", "O -1.72 4.07 3.47", "C 0.40 5.07 3.91", "C 0.97 5.10 2.64", "C 2.27 5.78 2.42", "O 0.38 4.57 1.61", "H -2.24 5.52 5.59", "H -1.75 3.90 6.04", "H -0.63 5.26 6.30", "H 0.98 5.52 4.70", "H 2.71 6.13 3.36", "H 2.09 6.64 1.76", "H 2.94 5.10 1.90"], "nearest_atoms_of_the_slab": ["O 0.00 0.00 0.00", "Ga 0.60 1.78 -0.30", "Ga 0.28 5.38 -0.17", "Ga -2.97 6.03 -0.25", "Ga -3.11 0.66 -0.21", "O -2.86 2.46 -0.20", "O -1.41 4.62 -0.25", "O 3.63 4.52 -0.12", "O -1.16 -2.45 -0.10", "O 0.74 7.07 -0.08", "O -2.73 9.46 -0.08", "O -6.21 4.73 -0.08", "O -4.89 0.17 -0.20", "O -4.48 7.05 -0.15", "Ga 4.13 6.12 -0.52", "O -2.04 6.91 -1.72", "Ga -2.73 -3.24 -0.51", "O -3.56 4.75 -1.71", "O -0.40 2.36 -1.70", "O 2.32 2.22 -0.14", "O -2.26 -0.03 -1.70", "Ga -2.10 3.40 -1.67", "O -6.18 -2.17 -0.07", "Ga -0.64 -1.01 -1.63", "Ga -1.91 8.72 -1.53", "O 1.16 4.57 -1.61", "O -0.91 11.63 -0.07", "O 1.93 9.49 -0.07"]}}, "orbital_levels_from_the_vacuum_eV": {"about": "A thin slab's edges differ from a thick crystal's, and may be those of either face. An empty level within 1.2 eV of the vacuum is left out.", "r²SCAN+rVV10": {"clean_slab_over_the_whole_zone": {"highest_filled": -6.42, "lowest_empty": -4.49}, "free_adsorbate": {"highest_filled": -5.69, "lowest_empty": -1.92}, "with_the_adsorbate_on_the_mesh": {"highest_filled": -4.91, "lowest_empty": -3.01, "shares_of_those_on_the_adsorbate": [0.01, 0.03]}}, "HSE06": {"clean_slab_over_the_whole_zone": {"highest_filled": -7.19, "lowest_empty": -4.09}, "free_adsorbate": {"highest_filled": -6.17, "lowest_empty": -1.58}, "with_the_adsorbate_on_the_mesh": {"highest_filled": -5.69, "lowest_empty": -2.61, "shares_of_those_on_the_adsorbate": [0.01, 0.03]}}}, "notes_on_the_results": {"doubts": ["It counts as whole, but has 2 In–O bonds stretched by over 18%, and so has gone part of the way to a reaction."]}, "runs_below": "They are those on the slab with its adsorbate, and any that ran out of memory. The references' had like inputs, and are left out with their warnings. The first steps were stopped after six on purpose, which the DFT code can call a failure.", "run_times": ["relaxations with a learned potential, and not DFT (223 atoms): 116 s on one shared H100.", "search for poses with the learned potential PET-MAD-S 1.6.0 and D3 (223 atoms): 3,110 s on 16 vCPUs (Intel Xeon).", "r²SCAN+rVV10 first steps from several poses in the DFT code, 3 runs (223 atoms): 1,041 to 1,478 s each on 8 vCPUs (AMD EPYC, Intel Xeon).", "r²SCAN+rVV10 relaxation, 2 runs (223 atoms): 926 to 2,373 s each on 8 vCPUs (Intel Xeon).", "r²SCAN+rVV10 single point, 2 runs (223 atoms): 417 to 1,184 s each on 16 vCPUs (Intel Xeon).", "run in the DFT code that needed more memory: 32 s on 8 vCPUs (AMD EPYC).", "rev-vdW-DF2 and RPBE single points (223 atoms): 191 s on 8 vCPUs (Intel Xeon).", "HSE06 single point (223 atoms): 597 s on 16 vCPUs (AMD EPYC).", "ωB97M-V single point (223 atoms): 3,323 s on 16 vCPUs (AMD EPYC)."]}